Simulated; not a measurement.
{"formula": "Bi3InO6", "space_group": "R-3", "property": "Seebeck coefficient against doping and temperature", "of": {"carriers": "electrons"}, "method": {"name": "Boltzmann equation at a constant relaxation time, on r²SCAN's bands with spin–orbit coupling", "program": "The DFT code and BoltzTraP2 26.3.1", "known_error": "In our only tests with gaps over 1 eV in r²SCAN, on three oxides and TiCoSb, whose gaps reach 2.2 eV, it fell short of all 14 measured coefficients, typically by a third."}, "notes": ["BoltzTraP2 interpolated the bands from 105 k-points that symmetry leaves distinct, and misses further points near the edges by about 4 meV.", "Each mass is that of one parabolic band with as many electrons and the same conductivity or Seebeck coefficient.", "The values without an axis are for grains of all orientations side by side.", "While one sign of carrier conducts, the coefficient depends on how the relaxation time changes with energy, and not on its length. The second set of values has scattering in proportion to the density of states, which in doped crystals missed measurements by more, nearly always falling short, and sometimes had the wrong sign.", "Doping only moves the Fermi level in the static crystal's bands, which is crude at 10²¹ per cm³. Phonon drag and polarons are left out, and whether the crystal can be so doped or so heated isn't calculated.", "The remaining notes are on the crystal's structure and ground state.", "With spin–orbit coupling a gap in r²SCAN is usually too narrow, so it needn't be nearer the real one than the gap without."], "caution": "Some of these results are doubtful; see the notes after them.", "structure": {"cell": {"a": 10.328, "c": 10.747}, "sites": [["Bi", "18f", 0.05, 0.2572, 0.2031], ["In", "3a", 0, 0, 0], ["In", "3b", 0, 0, 0.5], ["O", "18f", 0.0201, 0.1725, 0.8715], ["O", "18f", 0.0563, 0.2018, 0.3936]], "relaxed_in": "r²SCAN", "starting_structure": "a calculated one from the Alexandria database"}, "values": {"net_doping_per_cm3": [1e+18, 1e+19, 1e+20, 1e+21], "seebeck_coefficient_microvolt_per_K": {"300 K": [-606, -408, -215, -80], "600 K": [-703, -505, -309, -136], "900 K": [-756, -558, -361, -174]}, "seebeck_coefficient_with_scattering_by_density_of_states_microvolt_per_K": {"300 K": [-559, -361, -164, -19], "600 K": [-641, -443, -247, -86], "900 K": [-701, -503, -307, -132]}, "seebeck_coefficient_by_axis_microvolt_per_K": {"a": {"300 K": [-594, -396, -201, -75], "600 K": [-696, -498, -303, -140], "900 K": [-757, -559, -362, -180]}, "c": {"300 K": [-656, -458, -263, -90], "600 K": [-723, -525, -326, -128], "900 K": [-753, -555, -356, -157]}}, "conductivity_over_relaxation_time_1e18_per_ohm_m_s": {"300 K": [0.013, 0.13, 1.2, 8.9], "600 K": [0.0098, 0.098, 0.95, 7.8], "900 K": [0.008, 0.079, 0.78, 6.9]}, "conductivity_over_relaxation_time_by_axis_1e18_per_ohm_m_s": {"a": {"300 K": [0.015, 0.15, 1.5, 8.7], "600 K": [0.011, 0.11, 1.0, 8.1], "900 K": [0.0086, 0.086, 0.84, 7.4]}, "c": {"300 K": [0.0076, 0.076, 0.82, 9.3], "600 K": [0.0079, 0.079, 0.79, 7.3], "900 K": [0.0067, 0.067, 0.66, 5.9]}}, "fermi_level_above_the_conduction_band_bottom_eV": {"300 K": [-0.12, -0.06, 0.0, 0.11], "600 K": [-0.31, -0.19, -0.06, 0.09], "900 K": [-0.51, -0.33, -0.15, 0.05]}, "conductivity_mass_in_electron_masses": {"300 K": [2.2, 2.2, 2.3, 3.2], "600 K": [2.9, 2.9, 3.0, 3.6], "900 K": [3.5, 3.5, 3.6, 4.1]}, "seebeck_mass_in_electron_masses": {"300 K": [2.4, 2.4, 2.4, 2.8], "600 K": [2.5, 2.5, 2.5, 2.7], "900 K": [2.5, 2.5, 2.5, 2.5]}, "highest_power_factor_over_relaxation_time_1e10_W_per_m_K2_s": {"300 K": 6.4, "600 K": 15, "900 K": 21}, "doping_at_that_power_factor_per_cm3": {"300 K": 2e+20, "600 K": 7e+20, "900 K": 1e+21}, "seebeck_coefficient_at_that_power_factor_microvolt_per_K": {"300 K": -152, "600 K": -159, "900 K": -174}, "gap_of_these_bands_eV": 2.49}, "ground_state": {"method": "r²SCAN", "program": "dft", "energy_above_hull_meV_per_atom": 59, "magnetic_order": "none"}, "notes_on_the_results": {"notes": ["The bands have a gap of 2.49 eV, against a gap of 2.72 eV without spin–orbit coupling.", "Within 0.3 eV of their bottom, the conduction bands have minima at the zone-boundary point k = (0, 1, 0.5) (one valley) and at a point near k = (0.92, −0.57, 0.08) (6 valleys, 0.27 eV higher). Here k is in the reciprocal axes of the conventional cell. Valleys with a barrier of under 15 meV between them count as one.", "The highest power factor is sought among the dopings of 10¹⁷ to 10²¹ per cm³ that give the coefficient the carriers' own sign, and leave the Fermi level within 0.5 eV of the gap. At 900 K it is still rising at one of those limits.", "The remaining notes are on the crystal's structure and ground state.", "Without spin–orbit coupling, a wide gap in r²SCAN of an oxide of Bi is typically within about 10% of the measured edge of absorption."]}, "run_times": {"this_property": ["r²SCAN+SOC single point with band energies, 3 runs (20 atoms, 54 k-points): from 93 s (bands at 7 k-points) to 8.7 min (bands at 100 k-points) on 16 vCPUs, summing to 13 min.", "BoltzTraP2, band interpolation and Boltzmann transport (20 atoms, 11 bands, 105 irreducible k-points): 5 s on 4 vCPUs (Intel Xeon).", "BoltzTraP2, band interpolation and search for valleys (20 atoms, 11 bands, 105 irreducible k-points): 3 s on 4 vCPUs (Intel Xeon).", "Together these used 3.4 vCPU-hours."]}}